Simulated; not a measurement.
{"formula": "CoP3", "space_group": "Im-3", "property": "relaxed structure and ground state", "method": {"name": "LAK", "program": "VASP 6.6.1", "in_general": "The crystal is relaxed with density functional theory in VASP, a plane-wave PAW code, using LAK, a meta-GGA functional, with spin. DFT starts from a learned potential's guess (PET-MAD or PET-OMat) where that lies near the starting structure, and from the starting structure too where the guess goes far. A few collinear magnetic orders are tried wherever a moment survives, and the relaxation keeps the starting symmetry unless such an order lowers it. All this is at 0 K, for perfectly ordered crystals, without zero-point energy, spin–orbit coupling, a Hubbard U or long-range dispersion forces. VASP gives the energies, forces and stresses, and our own optimiser moves the atoms and the cell, with the stress corrected for the finite cutoff."}, "structure": {"cell": {"a": 7.777}, "sites": [["Co", "8c", 0.25, 0.25, 0.25], ["P", "24g", 0, 0.1429, 0.3509]], "relaxed_in": "LAK", "starting_structure": "a measured one from the Crystallography Open Database", "before_relaxation": {"space_group": "Im-3", "cell": {"a": 7.711}, "sites": [["Co", "8c", 0.25, 0.25, 0.25], ["P", "24g", 0, 0.1451, 0.349]]}}, "values": {"volume_Å3_per_atom": 14.7, "density_g_per_cm3": 4.29, "formation_energy_eV_per_atom": -0.332, "band_gap_eV": 0.0, "magnetic_order": "none"}, "measured": ["Measured at an unlisted temperature: a = 7.711 Å (Jeitschko et al., Zeitschrift für anorganische und allgemeine Chemie 626, 1112, 2000; COD 1526482). The relaxed volume is 2.6% larger. In the measured cell, the relaxed fractional coordinates put every atom within 0.03 Å of its measured place."], "notes_on_the_results": {"notes": ["Relaxed CoP₃: space group Im-3, 16 atoms in the primitive cell, 14.70 Å³ per atom, 4.29 g/cm³", "Neighbours: Co has 6 P at 2.26 Å [CoP₆ octahedron, angles 84 to 96°]. P has 2 P at 2.22 and 2.32 Å and 2 Co at 2.26 Å. The shortest Co–Co distance is 3.89 Å.", "Formation energy: −0.332 eV per atom, from ferromagnetic fcc Co (space group Fm-3m; LAK puts this form 66 meV per atom lower than hcp Co) and black P (space group Cmce; measured enthalpies start from red P or else from white P, which lies higher).", "Magnetism: no moments. No lower state came from starting with parallel spins.", "Band gap (LAK): none, as the valence and conduction bands overlap, by at least 0.07 eV. The density of states at the Fermi level, averaged over about 0.1 eV, is under 0.02 per eV per atom."]}, "run_times": {"this_calculation": ["VASP, LAK single point, 4 runs (16 atoms): from 3.4 min (3×3×3 k-mesh, spin-polarised, light settings) to 7.1 min (5×5×5 k-mesh, spin-polarised, light settings) on 4 vCPUs (AMD EPYC), summing to 21 min.", "The learned potential PET-OMat, finite-difference Hessian to precondition DFT's relaxation, 2 runs (16 atoms): 8 to 10 s each on 4 vCPUs (Intel Xeon).", "VASP, LAK relaxation, 2 runs (16 atoms): 5.0 min (5×5×5 k-mesh, 3 steps) and 6.2 min (4×4×4 k-mesh, 4 steps) on 16 vCPUs (Intel Xeon).", "VASP, LAK single point with band energies (16 atoms, 6×6×6 k-mesh, bands at 129 k-points): 8.0 min on 16 vCPUs (AMD EPYC).", "Together these used 6.5 vCPU-hours."]}}